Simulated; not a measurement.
{"material": "amorphous Ti₀.₇Si₀.₃O₂ on monolayer WS₂", "family": "amorphous insulators on monolayer channels", "design": {"channel": "WS2", "host": "Ti", "guest": "Si", "share": 0.3, "nitrogen": 0}, "what": "one periodic stack of amorphous Ti₀.₇Si₀.₃O₂ and monolayer WS₂, with two interfaces", "formula": "Ti28W12H8O84S24Si12", "method": "A stack is periodic, with one perfect trigonal prismatic sheet of 12 formula units between the two faces of a film of the insulator. The film was melted and quenched alone by the learned potential PET-MAD, with every mass set to 25 u, and four hydrogens on each face, which extra anions balance (two H₂O in an oxide). Restraints kept it within 21 Å, the anions apart, and each hydrogen on an anion near its face. That potential, with D3's dispersion, laid the sheet on the film and set the stack's height. Then r²SCAN+rVV10 relaxed its atoms for up to about eight steps at Γ, and r²SCAN at one other k-point lined up the sheet and the film's middle by the potentials at their atoms. The insulator's edges are medians over 6 cells of the glass alone, which PET-MAD quenched and r²SCAN relaxed. They are from PBE0 with 1/ε∞ of exact exchange, in one snapshot of PET-MAD's zero-point and 300 K vibrations. The sheet is cut from the 2H crystal, as r²SCAN+rVV10 relaxes that. Its edges are the free sheet's in HSE06, each moved as spin–orbit coupling moves r²SCAN's. The code is our DFT code, but for the crystal, the spin–orbit shifts and the glass's ε∞, which are VASP's.", "check_against_measurements": {"summary": "This method failed its check, against 20 barriers for holes by photoemission on MoS₂ and WS₂ of one or more layers. A change of insulator was 1.31 eV off (root mean square), where 0.5 was allowed and predicting no change gives 1.28. The values were 1.0 eV off, and the worst, one each of TiO₂ and ZnO, 2.5 eV. Three changes of channel on silica were 0.95 eV off, against 0.57. Six conduction edges by internal photoemission were from 0.4 eV too low to 1.4 eV too high. These figures are from before hydrogen was tethered to the anions in the melt. The channel's gap, which the barrier for electrons subtracts, is unchecked, as are the density, the permittivity and the bonds.", "properties": {}}, "caveats": ["The barriers rest on the dipoles of the film's faces, which the potential and the assumed amount of hydrogen set, and the standard errors leave that out. The potential feels no long-range field, and nothing keeps a film unpolarised. So a stack's barriers are for the film's middle, between faces whose own can differ by 2 eV. An insulator that is grown on a sheet may meet it quite differently, and its screening of the sheet's gap isn't included.", "A stack has a gap if r²SCAN gives it over 0.3 eV at its one k-point. The others are averaged in, and the mean is unsound if they are the majority.", "By our own rule, a cell is partly crystallised if its cations' strongest Bragg peak is over half a perfect crystal's. Glassy ones have 0.15 to 0.4 of it, and some lie between.", "The hybrid's gaps of these glasses can miss those of real films by about 2 eV either way. Silica's is 9.9 eV against a measured 8.9 (Afanas'ev and Stesmans, 2000).", "The quick quench leaves defects in some films, such as molecules of water, or silicon with under four anions."], "this_stack": {"electron_barrier_ev": 0.791, "hole_barrier_ev": 3.022, "r2scan_gap_at_one_k_point_ev": 1.983}, "mean_of_all_stacks": {"electron_barrier_ev": 0.587, "hole_barrier_ev": 3.224, "percent_with_a_gap": 100.0}, "partly_crystallised": false, "strongest_bragg_peak_of_the_cations": 0.178, "closest_pair_across_without_hydrogen": {"atoms": "S–O", "angstrom": 2.91}, "hydrogens_on_no_anion": 0, "oxygens_with_two_or_more_hydrogens": 1, "silicons_with_under_four_anions": 0, "quench_ps": 14.4, "structure_from_learned_potential": {"lattice_angstrom": [[10.97, 0.0, 0.0], [-5.485, 9.5, 0.0], [0.0, 0.0, 27.357]], "sites_fractional": [["W", 0.1699, 0.6773, 0.0551], ["S", 0.8351, 0.3434, 0.9983], ["S", 0.837, 0.3447, 0.1125], ["W", 0.3357, 0.0099, 0.0555], ["S", 0.003, 0.6772, 0.998], ["S", 0.0034, 0.6786, 0.1121], ["W", 0.1696, 0.1777, 0.0547], ["S", 0.8365, 0.8444, 0.9978], ["S", 0.8374, 0.845, 0.1121], ["W", 0.3367, 0.5114, 0.0548], ["S", 0.0031, 0.1774, 0.9977], ["S", 0.0038, 0.1778, 0.1119], ["W", 0.5031, 0.8441, 0.0553], ["S", 0.1698, 0.5108, 0.9979], ["S", 0.1699, 0.5103, 0.112], ["W", 0.503, 0.346, 0.0559], ["S", 0.1705, 0.0109, 0.9977], ["S", 0.1688, 0.0105, 0.1113], ["W", 0.6699, 0.6781, 0.0552], ["S", 0.3372, 0.3446, 0.9979], ["S", 0.3351, 0.3449, 0.1117], ["W", 0.8363, 0.0111, 0.0551], ["S", 0.5034, 0.6781, 0.998], ["S", 0.5027, 0.6771, 0.1123], ["W", 0.6704, 0.1776, 0.056], ["S", 0.3367, 0.8448, 0.9982], ["S", 0.3361, 0.8441, 0.1124], ["W", 0.8363, 0.5109, 0.0553], ["S", 0.5036, 0.1791, 0.0003], ["S", 0.5021, 0.1779, 0.1127], ["W", 0.0027, 0.8439, 0.0547], ["S", 0.6694, 0.5107, 0.9984], ["S", 0.6701, 0.5121, 0.1126], ["W", 0.0028, 0.3439, 0.0549], ["S", 0.6692, 0.0117, 0.9984], ["S", 0.67, 0.0108, 0.1126], ["Ti", 0.5614, 0.2088, 0.8401], ["O", 0.5168, 0.4914, 0.529], ["O", 0.4902, 0.4985, 0.6446], ["O", 0.7939, 0.0642, 0.6303], ["O", 0.4762, 0.308, 0.8254], ["Si", 0.0487, 0.9056, 0.2834], ["O", 0.7414, 0.3247, 0.8784], ["O", 0.655, 0.7328, 0.6913], ["O", 0.9107, 0.0737, 0.4311], ["O", 0.0836, 0.9611, 0.8241], ["Ti", 0.2316, 0.7654, 0.3332], ["Ti", 0.8688, 0.1743, 0.3852], ["O", 0.4657, 0.1167, 0.8944], ["Si", 0.8835, 0.0886, 0.5805], ["O", 0.4751, 0.4934, 0.7517], ["Ti", 0.1532, 0.8498, 0.4429], ["O", 0.1625, 0.666, 0.6905], ["O", 0.3853, 0.2635, 0.4771], ["Ti", 0.2581, 0.2433, 0.2624], ["Ti", 0.9376, 0.6685, 0.5554], ["O", 0.045, 0.4478, 0.7771], ["O", 0.0063, 0.2121, 0.6922], ["Ti", 0.5146, 0.5912, 0.3694], ["O", 0.6487, 0.7398, 0.5958], ["O", 0.4325, 0.274, 0.2842], ["Si", 0.0375, 0.0431, 0.4371], ["O", 0.1093, 0.6481, 0.5827], ["O", 0.1758, 0.3488, 0.277], ["O", 0.8159, 0.3288, 0.4045], ["O", 0.786, 0.9657, 0.5417], ["O", 0.9352, 0.2388, 0.5554], ["Ti", 0.3223, 0.379, 0.5278], ["O", 0.2173, 0.4622, 0.5529], ["O", 0.0521, 0.7891, 0.7505], ["O", 0.1342, 0.8228, 0.2942], ["O", 0.2123, 0.3479, 0.4679], ["O", 0.0826, 0.0351, 0.4931], ["O", 0.951, 0.4253, 0.3188], ["Ti", 0.1427, 0.0515, 0.5562], ["Ti", 0.4354, 0.1345, 0.4877], ["O", 0.8797, 0.625, 0.6169], ["O", 0.3335, 0.8952, 0.6195], ["Ti", 0.9, 0.4129, 0.8296], ["O", 0.7712, 0.0084, 0.7267], ["O", 0.3828, 0.8266, 0.5247], ["Ti", 0.4345, 0.7551, 0.4769], ["Si", 0.831, 0.42, 0.3536], ["Ti", 0.0791, 0.6433, 0.7622], ["O", 0.7652, 0.2232, 0.6933], ["O", 0.5902, 0.5223, 0.3253], ["Si", 0.1439, 0.4448, 0.4506], ["Ti", 0.629, 0.5784, 0.4771], ["Ti", 0.7405, 0.3513, 0.7232], ["O", 0.0074, 0.3487, 0.8621], ["O", 0.3283, 0.4354, 0.3638], ["O", 0.4139, 0.9051, 0.3404], ["O", 0.1425, 0.0727, 0.2912], ["O", 0.8018, 0.7214, 0.5249], ["Si", 0.5406, 0.9007, 0.3694], ["O", 0.9083, 0.8362, 0.3185], ["Ti", 0.3303, 0.3128, 0.4123], ["Ti", 0.7, 0.8318, 0.7471], ["O", 0.0851, 0.8682, 0.5763], ["Si", 0.1108, 0.1788, 0.7242], ["O", 0.1531, 0.743, 0.3942], ["Ti", 0.4469, 0.3869, 0.6978], ["Ti", 0.8624, 0.738, 0.375], ["O", 0.9639, 0.5931, 0.8209], ["O", 0.974, 0.4148, 0.6246], ["O", 0.012, 0.4246, 0.4838], ["O", 0.8367, 0.8193, 0.7814], ["Ti", 0.2461, 0.842, 0.5609], ["O", 0.3178, 0.4732, 0.8391], ["O", 0.0032, 0.8859, 0.2252], ["O", 0.5747, 0.33, 0.7031], ["Si", 0.7121, 0.7981, 0.543], ["O", 0.2738, 0.2411, 0.5689], ["O", 0.5001, 0.0439, 0.8075], ["Ti", 0.7958, 0.3788, 0.4753], ["Si", 0.5563, 0.6674, 0.6434], ["O", 0.33, 0.9985, 0.4434], ["O", 0.1711, 0.1431, 0.4034], ["O", 0.2542, 0.7362, 0.7897], ["O", 0.9661, 0.1963, 0.335], ["O", 0.4445, 0.9051, 0.7159], ["Si", 0.8371, 0.1285, 0.6846], ["Ti", 0.3414, 0.7897, 0.6672], ["O", 0.2244, 0.6048, 0.3184], ["O", 0.8685, 0.5791, 0.3683], ["O", 0.7348, 0.3165, 0.7895], ["O", 0.2759, 0.6056, 0.453], ["O", 0.8708, 0.4828, 0.5351], ["O", 0.5041, 0.877, 0.4281], ["O", 0.1012, 0.756, 0.4987], ["O", 0.9994, 0.8791, 0.419], ["Ti", 0.4379, 0.8723, 0.7804], ["Ti", 0.1383, 0.3812, 0.8159], ["Ti", 0.9984, 0.5723, 0.6479], ["O", 0.324, 0.04, 0.5406], ["Si", 0.0062, 0.8961, 0.7722], ["Si", 0.5405, 0.3518, 0.3281], ["O", 0.5942, 0.7433, 0.4989], ["O", 0.2637, 0.2492, 0.6987], ["O", 0.6824, 0.3426, 0.3246], ["O", 0.218, 0.1774, 0.2003], ["Ti", 0.1104, 0.407, 0.3278], ["O", 0.4267, 0.6977, 0.6454], ["O", 0.078, 0.3852, 0.3977], ["O", 0.1243, 0.239, 0.7795], ["O", 0.4655, 0.2908, 0.3808], ["O", 0.7056, 0.6997, 0.406], ["O", 0.0127, 0.0636, 0.5933], ["O", 0.533, 0.7554, 0.35], ["O", 0.4127, 0.4646, 0.2286], ["O", 0.4786, 0.5164, 0.4352], ["O", 0.6342, 0.6062, 0.8458], ["O", 0.8985, 0.5193, 0.7105], ["O", 0.5545, 0.7995, 0.7872], ["Ti", 0.4767, 0.4744, 0.8175], ["O", 0.6908, 0.0401, 0.3648], ["O", 0.6343, 0.2206, 0.4902], ["Ti", 0.0389, 0.432, 0.5578], ["O", 0.7288, 0.4925, 0.4596], ["O", 0.045, 0.0114, 0.7292], ["H", 0.9671, 0.793, 0.212], ["H", 0.3639, 0.513, 0.2391], ["H", 0.1444, 0.0794, 0.1984], ["H", 0.496, 0.5017, 0.2489], ["H", 0.4562, 0.1632, 0.9228], ["H", 0.7225, 0.6818, 0.8332], ["H", 0.7537, 0.3077, 0.9122], ["H", 0.1629, 0.95, 0.8319]]}, "structure_after_r2scan": {"lattice_angstrom": [[10.97, 0.0, 0.0], [-5.485, 9.5, 0.0], [0.0, 0.0, 27.357]], "sites_fractional": [["W", 0.173, 0.6839, 0.0527], ["S", 0.8389, 0.3501, 0.996], ["S", 0.8407, 0.3513, 0.1105], ["W", 0.3389, 0.0164, 0.0532], ["S", 0.0057, 0.6828, 0.9952], ["S", 0.0063, 0.6846, 0.11], ["W", 0.1731, 0.1841, 0.0526], ["S", 0.8389, 0.8508, 0.995], ["S", 0.84, 0.8508, 0.1098], ["W", 0.3396, 0.5175, 0.0525], ["S", 0.0065, 0.1841, 0.9952], ["S", 0.0068, 0.1839, 0.1101], ["W", 0.5063, 0.8509, 0.0529], ["S", 0.1728, 0.5173, 0.9952], ["S", 0.1732, 0.5174, 0.1101], ["W", 0.5061, 0.3523, 0.0537], ["S", 0.1736, 0.0174, 0.9951], ["S", 0.1712, 0.0156, 0.1092], ["W", 0.673, 0.6843, 0.0527], ["S", 0.3403, 0.351, 0.9953], ["S", 0.3382, 0.3511, 0.1101], ["W", 0.8398, 0.0176, 0.0527], ["S", 0.5064, 0.6846, 0.9953], ["S", 0.5061, 0.6839, 0.1101], ["W", 0.6735, 0.1839, 0.0538], ["S", 0.3398, 0.8509, 0.9954], ["S", 0.3393, 0.85, 0.1104], ["W", 0.8392, 0.5173, 0.053], ["S", 0.5071, 0.1859, 0.9978], ["S", 0.5055, 0.184, 0.1109], ["W", 0.0057, 0.8502, 0.0521], ["S", 0.6724, 0.5171, 0.9957], ["S", 0.6734, 0.5188, 0.1107], ["W", 0.0067, 0.3506, 0.0528], ["S", 0.6728, 0.0181, 0.9956], ["S", 0.6733, 0.0166, 0.1105], ["Ti", 0.5567, 0.208, 0.8379], ["O", 0.5159, 0.4921, 0.5292], ["O", 0.4929, 0.497, 0.6452], ["O", 0.7933, 0.0611, 0.6324], ["O", 0.4696, 0.306, 0.8227], ["Si", 0.0493, 0.9018, 0.2838], ["O", 0.7332, 0.3259, 0.878], ["O", 0.6445, 0.7384, 0.6908], ["O", 0.9073, 0.0725, 0.4319], ["O", 0.0632, 0.955, 0.8266], ["Ti", 0.2324, 0.7639, 0.3341], ["Ti", 0.8793, 0.1776, 0.3829], ["O", 0.4601, 0.1106, 0.8908], ["Si", 0.8828, 0.0876, 0.5824], ["O", 0.4769, 0.4997, 0.7515], ["Ti", 0.1561, 0.852, 0.4442], ["O", 0.1597, 0.6641, 0.6917], ["O", 0.3862, 0.2636, 0.478], ["Ti", 0.2603, 0.237, 0.2617], ["Ti", 0.9367, 0.6689, 0.556], ["O", 0.0434, 0.4483, 0.7781], ["O", 0.0069, 0.2137, 0.6934], ["Ti", 0.5149, 0.5885, 0.3693], ["O", 0.6453, 0.7374, 0.5954], ["O", 0.4336, 0.2664, 0.2842], ["Si", 0.0325, 0.0398, 0.4387], ["O", 0.1093, 0.6471, 0.584], ["O", 0.1842, 0.3485, 0.277], ["O", 0.8118, 0.3269, 0.4092], ["O", 0.7857, 0.9658, 0.5431], ["O", 0.934, 0.2383, 0.5577], ["Ti", 0.3214, 0.3806, 0.5302], ["O", 0.2172, 0.4636, 0.5547], ["O", 0.0537, 0.7914, 0.7519], ["O", 0.1346, 0.8185, 0.2944], ["O", 0.2139, 0.3486, 0.4705], ["O", 0.0779, 0.035, 0.4952], ["O", 0.9391, 0.3871, 0.3253], ["Ti", 0.1412, 0.0506, 0.5576], ["Ti", 0.4348, 0.1343, 0.4896], ["O", 0.8798, 0.6278, 0.6178], ["O", 0.3333, 0.8926, 0.6199], ["Ti", 0.8959, 0.4136, 0.8316], ["O", 0.7739, 0.0118, 0.7297], ["O", 0.381, 0.8267, 0.5232], ["Ti", 0.4349, 0.7551, 0.4759], ["Si", 0.8292, 0.4107, 0.3568], ["Ti", 0.0785, 0.6438, 0.7636], ["O", 0.7658, 0.2243, 0.6938], ["O", 0.5841, 0.5159, 0.3245], ["Si", 0.1433, 0.4428, 0.4525], ["Ti", 0.628, 0.5772, 0.4771], ["Ti", 0.7403, 0.3517, 0.7241], ["O", 0.0018, 0.3479, 0.8634], ["O", 0.3207, 0.4324, 0.3651], ["O", 0.4163, 0.9023, 0.3402], ["O", 0.1444, 0.0686, 0.2919], ["O", 0.8018, 0.7222, 0.5252], ["Si", 0.5467, 0.9022, 0.3685], ["O", 0.9108, 0.832, 0.3201], ["Ti", 0.3282, 0.3103, 0.4141], ["Ti", 0.6938, 0.8318, 0.7479], ["O", 0.0845, 0.8663, 0.5767], ["Si", 0.1098, 0.1793, 0.7259], ["O", 0.1542, 0.7461, 0.395], ["Ti", 0.4473, 0.3873, 0.6991], ["Ti", 0.8665, 0.7328, 0.3761], ["O", 0.9628, 0.5942, 0.822], ["O", 0.9706, 0.415, 0.6263], ["O", 0.0137, 0.4254, 0.4864], ["O", 0.8292, 0.8104, 0.7792], ["Ti", 0.2459, 0.8406, 0.5612], ["O", 0.3153, 0.4761, 0.8389], ["O", 0.0013, 0.883, 0.2262], ["O", 0.5727, 0.3275, 0.705], ["Si", 0.7112, 0.7979, 0.543], ["O", 0.2747, 0.2399, 0.57], ["O", 0.4968, 0.0493, 0.8015], ["Ti", 0.7948, 0.3761, 0.4775], ["Si", 0.5506, 0.6648, 0.6427], ["O", 0.3334, 0.0004, 0.4442], ["O", 0.17, 0.14, 0.4066], ["O", 0.2549, 0.7354, 0.7899], ["O", 0.9892, 0.185, 0.3383], ["O", 0.4515, 0.8934, 0.7141], ["Si", 0.8373, 0.1285, 0.6864], ["Ti", 0.3376, 0.7823, 0.6666], ["O", 0.2128, 0.5965, 0.3209], ["O", 0.8759, 0.5748, 0.3677], ["O", 0.7352, 0.3162, 0.7899], ["O", 0.2751, 0.6046, 0.4526], ["O", 0.8729, 0.4828, 0.5374], ["O", 0.5083, 0.8777, 0.4272], ["O", 0.1002, 0.7545, 0.4994], ["O", 0.9978, 0.8765, 0.4212], ["Ti", 0.437, 0.8727, 0.7794], ["Ti", 0.1344, 0.3817, 0.8175], ["Ti", 0.9957, 0.5729, 0.6493], ["O", 0.3217, 0.0383, 0.542], ["Si", 0.0001, 0.8933, 0.773], ["Si", 0.5383, 0.3464, 0.3285], ["O", 0.5946, 0.7434, 0.4985], ["O", 0.2639, 0.2505, 0.701], ["O", 0.6813, 0.3391, 0.3273], ["O", 0.2165, 0.1721, 0.1999], ["Ti", 0.1226, 0.3995, 0.3303], ["O", 0.4138, 0.6843, 0.6417], ["O", 0.0739, 0.3771, 0.4006], ["O", 0.1221, 0.2394, 0.7812], ["O", 0.4615, 0.2889, 0.3812], ["O", 0.7059, 0.6926, 0.4052], ["O", 0.0124, 0.063, 0.5953], ["O", 0.5369, 0.7543, 0.3498], ["O", 0.4177, 0.4532, 0.2253], ["O", 0.4772, 0.5145, 0.435], ["O", 0.6316, 0.6032, 0.8456], ["O", 0.8966, 0.5211, 0.7119], ["O", 0.5549, 0.8044, 0.7907], ["Ti", 0.4727, 0.474, 0.8173], ["O", 0.6976, 0.0411, 0.3624], ["O", 0.6326, 0.2205, 0.4936], ["Ti", 0.0375, 0.4326, 0.5596], ["O", 0.7301, 0.4927, 0.4615], ["O", 0.0444, 0.0119, 0.7307], ["H", 0.9647, 0.7921, 0.2114], ["H", 0.3697, 0.5061, 0.2296], ["H", 0.1414, 0.0746, 0.1979], ["H", 0.4983, 0.4966, 0.247], ["H", 0.4622, 0.1452, 0.9236], ["H", 0.7207, 0.6766, 0.8326], ["H", 0.7432, 0.3113, 0.9123], ["H", 0.1597, 0.9849, 0.8341]]}, "definitions": "The barrier for holes is the channel's valence edge less the insulator's, and that for electrons is the insulator's conduction edge less the channel's. By our own rule, the glass's valence edge passes over one filled level for every 20 anions, which in oxides usually puts it 0.2 to 0.7 eV under the highest, and with nitrogen can put it further. Its conduction edge passes over up to as many empty levels that are spread over fewer than ten atoms.", "run_times": ["r²SCAN and HSE06 on the channel in our DFT code, 2 runs (3 to 12 atoms): 22 to 28 s each on 16 vCPUs (AMD EPYC, Intel Xeon).", "melt, quench and vibrations of the glass with PET-MAD, 6 runs (108 atoms): 1,566 to 6,342 s each on 4 vCPUs (AMD EPYC, Intel Xeon).", "r²SCAN relaxation of the glass in our DFT code, 6 runs (108 atoms): 240 to 844 s each on 16 vCPUs (AMD EPYC, Intel Xeon).", "levels of the glass in our DFT code, once with HSE06 and twice with dielectric-dependent PBE0, 6 runs (108 atoms): 323 to 597 s each on 16 vCPUs (AMD EPYC, Intel Xeon).", "melt and quench of the film with PET-MAD, 16 runs (132 atoms): 2,001 to 2,601 s each on 4 vCPUs (AMD EPYC).", "relaxation of the sheet on the film with PET-MAD and D3, 16 runs (168 atoms): 428 to 1,498 s each on 4 vCPUs (AMD EPYC).", "r²SCAN+rVV10 relaxation of the stack in our DFT code, 16 runs (168 atoms): 64 to 154 s each on 16 vCPUs (AMD EPYC, Intel Xeon)."]}